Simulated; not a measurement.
{"formula": "Hg4TeS3", "space_group": "Pmn2_1", "property": "Seebeck coefficient against doping and temperature", "of": {"carriers": "electrons"}, "method": {"name": "Boltzmann equation at a constant relaxation time, on r²SCAN's bands with spin–orbit coupling and without rVV10", "program": "The DFT code and BoltzTraP2 26.3.1", "known_error": "In our tests on six undoped semimetals at 300 K, it had the wrong sign in four, and missed the measured coefficients by 9 to 177 μV/K. In later tests with the DFT code on ScAs and WSi₂, whose bands overlap by over 1 eV, it had the right signs, and missed their small coefficients by up to 7 μV/K. In our tests on 18 doped crystals with gaps under 1 eV in r²SCAN, it missed 76 measured coefficients by 24 μV/K in the median, and nine in ten by under 100. Our checks add no k-points between the lines that a note describes, so a value can occasionally be off by several times what they show, above all where many bands cross near an edge, as in a supercell."}, "notes": ["The undoped values hang on the gap, and the coefficient above all on the assumption that electrons and holes have the same relaxation time.", "Each mass is that of one parabolic band with as many electrons and the same conductivity or Seebeck coefficient. Those are of the electrons alone, and count the undoped crystal's own among them.", "The values without an axis are for grains of all orientations side by side.", "While one sign of carrier conducts, the coefficient depends on how the relaxation time changes with energy, and not on its length. The second set of values has scattering in proportion to the density of states, which in doped crystals missed measurements by more, nearly always falling short, and sometimes had the wrong sign.", "Doping only moves the Fermi level in the static crystal's bands, which is crude at 10²¹ per cm³. Phonon drag and polarons are left out, and whether the crystal can be so doped or so heated isn't calculated."], "caution": "Some of these results are doubtful; see the notes after them.", "values": {"net_doping_per_cm3": [1e+18, 1e+19, 1e+20, 1e+21], "seebeck_coefficient_microvolt_per_K": {"300 K": [null, -46, null, null], "600 K": [-74, -80, null, null], "900 K": [-69, -81, null, null]}, "seebeck_coefficient_with_scattering_by_density_of_states_microvolt_per_K": {"300 K": [null, null, null, null], "600 K": [null, null, null, null], "900 K": [null, null, null, null]}, "seebeck_coefficient_by_axis_microvolt_per_K": {"a": {"300 K": [null, null, null, null], "600 K": [null, null, null, null], "900 K": [-56, -71, null, null]}, "b": {"300 K": [null, -45, null, null], "600 K": [-77, -80, null, null], "900 K": [-71, -82, null, null]}, "c": {"300 K": [null, -51, null, null], "600 K": [-87, -88, null, null], "900 K": [-81, -91, null, null]}}, "conductivity_over_relaxation_time_1e18_per_ohm_m_s": {"300 K": [null, 2.8, null, null], "600 K": [1.9, 2.9, null, null], "900 K": [3.3, 3.9, null, null]}, "conductivity_over_relaxation_time_by_axis_1e18_per_ohm_m_s": {"a": {"300 K": [null, 3.0, null, null], "600 K": [2.1, 3.1, null, null], "900 K": [3.5, 4.0, null, null]}, "b": {"300 K": [0.79, 2.8, null, null], "600 K": [1.8, 2.9, null, null], "900 K": [3.2, 3.8, null, null]}, "c": {"300 K": [0.67, 2.7, null, null], "600 K": [1.8, 2.8, null, null], "900 K": [3.2, 3.9, null, null]}}, "undoped_seebeck_coefficient_microvolt_per_K": {"300 K": null, "600 K": -71, "900 K": -67}, "undoped_seebeck_coefficient_with_scattering_by_density_of_states_microvolt_per_K": {"300 K": null, "600 K": null, "900 K": null}, "undoped_seebeck_coefficient_by_axis_microvolt_per_K": {"a": {"300 K": null, "600 K": null, "900 K": -54}, "b": {"300 K": null, "600 K": -75, "900 K": -69}, "c": {"300 K": null, "600 K": -84, "900 K": -79}}, "undoped_conductivity_over_relaxation_time_1e18_per_ohm_m_s": {"300 K": null, "600 K": 1.8, "900 K": 3.2}, "undoped_conductivity_over_relaxation_time_by_axis_1e18_per_ohm_m_s": {"a": {"300 K": null, "600 K": 2.0, "900 K": 3.4}, "b": {"300 K": 0.66, "600 K": 1.8, "900 K": 3.2}, "c": {"300 K": 0.56, "600 K": 1.7, "900 K": 3.2}}, "undoped_carriers_of_each_sign_per_cm3": {"300 K": 1.6e+18, "600 K": 5.6e+18, "900 K": 1.3e+19}, "fermi_level_above_the_conduction_band_bottom_eV": {"300 K": [0.07, 0.21, null, null], "600 K": [0.13, 0.21, null, null], "900 K": [0.2, 0.24, null, null]}, "conductivity_mass_in_electron_masses": {"300 K": [null, 0.1, null, null], "600 K": [0.096, 0.11, null, null], "900 K": [0.12, 0.13, null, null]}, "seebeck_mass_in_electron_masses": {"300 K": [null, 0.071, null, null], "600 K": [0.071, 0.077, null, null], "900 K": [0.085, 0.089, null, null]}, "highest_power_factor_over_relaxation_time_1e10_W_per_m_K2_s": {"300 K": null, "600 K": 2.0, "900 K": 4.2}, "doping_at_that_power_factor_per_cm3": {"300 K": null, "600 K": 2e+19, "900 K": 6e+19}, "seebeck_coefficient_at_that_power_factor_microvolt_per_K": {"300 K": null, "600 K": -65, "900 K": -66}, "gap_of_these_bands_eV": 0.01}, "structure": {"cell": {"a": 8.534, "b": 7.395, "c": 7.014}, "sites": [["Hg", "2a", 0, 0.1493, 0], ["Hg", "2a", 0, 0.8071, 0.4663], ["Hg", "4b", 0.2368, 0.656, 0.9555], ["Te", "2a", 0, 0.1641, 0.5985], ["S", "2a", 0, 0.8191, 0.0993], ["S", "4b", 0.2459, 0.3345, 0.0929]], "relaxed_in": "r²SCAN+rVV10", "starting_structure": "a calculated one from the Alexandria database"}, "ground_state": {"method": "r²SCAN+rVV10", "program": "dft", "energy_above_hull_meV_per_atom": 46, "magnetic_order": "none"}, "notes_on_the_results": {"notes": ["The undoped crystal's own electrons and holes change the coefficient by 10 μV/K or more up to 10¹⁸ per cm³ at 300 K, up to 10¹⁹ at 600 K and up to 10¹⁹ at 900 K, and the second set's often at heavier doping and lower temperature too. Those values hang on the gap, and on giving electrons and holes the same relaxation time. r²SCAN usually makes a gap too narrow.", "The bands have next to no gap or overlap, against a gap or overlap of under 0.05 eV without spin–orbit coupling. A narrow gap or an overlap can change much with the method, and these results with it.", "Within 0.3 eV of their bottom, the conduction bands have minima at Γ (one valley).", "The sums count the calculated bands' states within 1.2 eV of the band edges, with BoltzTraP2's limit on the Fermi function's argument (fd._FD_XMAX) set to 60. For the second set, our script finds the mean squared velocity at each energy in bins of 0.005 meV, on up to eight randomly shifted k-meshes.", "BoltzTraP2 interpolated the bands from 505 k-points that symmetry leaves distinct, and misses further points near the edges by about 3 meV. The crystal's lattice planes lie up to 8.5 Å apart, so each k-point near a band edge was put on a line of 12 across the zone, at right angles to those planes. As a check, the sums were repeated with lines of half as many, and with a Fourier series that is smoother from one line to the next, and on a coarser mesh of the interpolated bands, each time with other random shifts. That changes the given tables of Seebeck coefficients and conductivities by 5% or less, with a coefficient's size taken as at least 86 μV/K and at most 500. Any that it changes by over 5%, or doesn't give, is null, as is an axis's coefficient wherever its conductivity is. So is any mass or power factor that rests on one, or itself changes by over 10%, or whose best doping isn't settled.", "If the real crystal has a gap, even HSE06 may leave it too narrow or closed, since the structure was relaxed without one, which can move the bonds that set it.", "A Seebeck coefficient is also null where the Fermi level would lie over 0.5 eV beyond the gap, which wasn't calculated.", "The highest power factor is sought among the dopings of 10¹⁷ to 10²¹ per cm³ that give the coefficient the carriers' own sign, and leave the Fermi level within 0.5 eV of the gap. At 600 and 900 K its coefficient is under 100 μV/K in size, so the carriers' own conduction of heat would leave a poor thermoelectric.", "The remaining notes are on the crystal's structure and ground state.", "The ground state's bands, in r²SCAN+rVV10, touch or overlap only slightly, and that functional can close a real gap."]}, "run_times": {"this_property": ["r²SCAN single point (16 atoms, 24 k-points): 18 s on 4 vCPUs (AMD EPYC).", "r²SCAN single point (16 atoms, 200 k-points): 20 s on 16 vCPUs (AMD EPYC).", "r²SCAN single point with band energies, 3 runs (16 atoms, 120 k-points): from 17 s (bands at 7 k-points) to 42 s (bands at 126 k-points) on 16 vCPUs (AMD EPYC), summing to 78 s.", "r²SCAN+SOC single point with band energies, 4 runs (16 atoms, 120 k-points): from 62 s (bands at 26 k-points) to 1.8 min (bands at 67 k-points) on 16 vCPUs (AMD EPYC), summing to 5.5 min.", "r²SCAN+SOC single point with band energies, 3 runs (16 atoms, 120 k-points): from 3.9 min (bands at 128 k-points) to 15 min (bands at 127 k-points) on 16 vCPUs (Intel Xeon), summing to 24 min.", "BoltzTraP2, band interpolation and Boltzmann transport, 4 runs (16 atoms, 14 bands): from 11 s to 34 s (both of those: 505 irreducible k-points) on 4 vCPUs (Intel Xeon), summing to 79 s.", "BoltzTraP2, band interpolation and search for valleys (16 atoms, 14 bands, 128 irreducible k-points): 5 s on 4 vCPUs (AMD EPYC).", "Together these used 8.4 vCPU-hours."]}}